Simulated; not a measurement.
{"formula": "Mg2GaSbN4", "space_group": "Pmn2_1", "property": "spin–orbit splittings at the band edges", "method": {"name": "r²SCAN with spin–orbit coupling", "program": "dft", "known_error": "In our tests on 11 semiconductors with no atom heavier than tellurium, r²SCAN's split-off energies were typically 5% under the measured ones (in Carrier and Wei, arXiv:cond-mat/0403409), while its gaps are usually too narrow, and its spin splittings have had only one test against measurement (Sakano et al., arXiv:1205.3005)."}, "notes": ["The bands, and so the gap, were made self-consistent with spin–orbit coupling, with no atom moved.", "The remaining notes are on the crystal's structure and ground state.", "The gap in r²SCAN is typically 20 to 30% too narrow, by our tests."], "values": {"r²SCAN_gap_without_the_coupling_eV": 1.86, "r²SCAN_gap_with_the_coupling_eV": 1.86, "valence_top_at": "Γ", "conduction_bottom_at": "Γ", "valence_spin_splitting_meV": 1, "valence_spin_splitting_coefficient_α_eV_Å": "under 0.05", "conduction_spin_splitting_meV": 0, "conduction_spin_splitting_coefficient_α_eV_Å": "under 0.05"}, "structure": {"cell": {"a": 6.55, "b": 5.872, "c": 5.339}, "sites": [["Mg", "4b", 0.2497, 0.1658, 0], ["Ga", "2a", 0, 0.3377, 0.4948], ["Sb", "2a", 0, 0.6579, 0.9945], ["N", "2a", 0, 0.3436, 0.1298], ["N", "2a", 0, 0.6499, 0.6211], ["N", "4b", 0.2482, 0.1757, 0.6062]], "relaxed_in": "r²SCAN", "starting_structure": "a calculated one from the Alexandria database"}, "ground_state": {"method": "r²SCAN", "program": "dft", "energy_above_hull_meV_per_atom": 3, "magnetic_order": "none"}, "notes_on_the_results": {"notes": ["Without the coupling, neither edge is a threefold level that lies clear of the other bands, so no split-off energy is given.", "Spins at the valence edge: the band's two branches lie within 1 meV of each other. Near Γ they have no splitting that is linear in k, or one with a coefficient under 0.05 eV Å.", "Spins at the conduction edge: the band's two branches lie within 1 meV of each other. Near Γ they have no splitting that is linear in k, or one with a coefficient under 0.05 eV Å."]}, "run_times": {"this_property": ["r²SCAN+SOC single point with band energies (16 atoms, 48 k-points, with a search for the band edges): 5.2 min on 16 vCPUs (AMD EPYC)."]}}